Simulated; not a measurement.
{"formula": "SrRuO3", "space_group": "Cmcm", "property": "relaxed structure and formation energy", "method": {"name": "r²SCAN", "program": "dft", "known_error": "On oxides and halides in our tests, it missed measured formation enthalpies by 0.07 eV per atom and volumes by 1% on average. Its competing phases and elements may have used any of our builds. Put on one zero, their energies agreed within 0.13 meV per atom in nine of ten, but about one magnetic run in fifty ended in another state."}, "notes": ["A learned potential took the relaxation's first steps, and DFT finished it. No distortion of lower symmetry was looked for, except any that an order of spins or orbitals brings, so the crystal may be unstable against one.", "The hull is built from a list of measured and predicted phases of these elements, in the same method. Most of those were relaxed by a learned potential and then loosely by DFT, which in a few left the potential's cell as it was.", "In our tests the cohesive energies of 22 transition metals missed by 0.4 eV per atom on average, and a compound carries its elements' errors in proportion.", "A label such as O1 counts that element's sites, in the structure's order.", "The formation energy is relative to fcc Sr (ferromagnetic in r²SCAN, unlike the real metal; the moments lower that metal by about 8 meV per Sr atom), hcp Ru and O₂ molecules.", "Its gap is called direct or indirect in the zone of the magnetic cell, which is twice as large as the crystal's primitive cell and folds its bands.", "The calculation leaves out spin–orbit coupling, which is strong on Ru, and can change or remove the moments, and with them the order and any gap.", "r²SCAN can choose the wrong magnetic order, or give one to a crystal that really has none."], "caution": "Some of these results are doubtful; see the notes after them.", "values": {"formation_energy_eV_per_atom": -2.018, "energy_above_hull_meV_per_atom": 33, "cohesive_energy_eV_per_atom": 5.34, "band_gap_eV": 0.53, "gap_is_direct": false, "least_direct_gap_eV": 0.55, "density_g_per_cm3": 6.47, "volume_Å3_per_atom": 12.15, "magnetic_order": "antiferromagnetic", "kind_of_order_is_decided_in_this_method": true, "net_moment_μB_per_formula_unit": 0.0, "dimensions_of_bonding": 3, "is_polar": false, "nearest_neighbours_Å": {"Ru–O": 1.95, "Sr–O": 2.54}, "neighbours": {"Sr": "9 O (8 at 2.54 to 2.57 and 1 at 3.11 Å)", "Ru": "6 O (2 at 1.95 and 4 at 2.05 Å) [RuO₆ octahedron, angles 77 to 103°]", "O1": "2 Ru at 1.95 Å (146° apart) and 3 Sr (2 at 2.54 and 1 at 3.11 Å)", "O2": "2 Ru at 2.05 Å (103° apart) and 3 Sr (1 at 2.56 and 2 at 2.57 Å)"}, "shortest_distances_of_other_pairs_Å": {"Sr–Ru": 3.15, "Sr–Sr": 3.2, "Ru–Ru": 3.2}, "lowest_mixture_of_other_formulas": [{"formula": "Sr4Ru3O10", "space_group": "Cmce", "share_of_atoms": 0.85, "formation_energy_eV_per_atom": -2.18, "structure_is_from": "the Materials Project"}, {"formula": "RuO2", "space_group": "P4_2/mnm", "share_of_atoms": 0.15, "formation_energy_eV_per_atom": -1.193, "structure_is_from": "the Materials Project"}], "energy_above_that_mixture_meV_per_atom": 14}, "measured": ["Measured on SrRuO3 (phase not stated): band gap 0 eV (metallic, no gap).", "Measured on SrRuO3 (Pnma): band gap 0 eV (a metal, no gap).", "Measured on SrRuO3 (orthorhombic, Pnma): density 6.484 g/cm³.", "Measured on SrRuO3 (orthorhombic perovskite, Pnma): density 6518 kg/m³.", "Measured on SrRuO3 (Pnma): net moment 0.324 μB/atom (roughly, extrapolated to 0 K, by SQUID magnetometry, on a single crystal).", "Measured on SrRuO3 (perovskite): saturation moment per atom 0.32 μB (approximate, ground state).", "Measured on SrRuO3 (orthorhombic perovskite, Pnma): saturation moment per atom 0.28 μB.", "Measured on SrRuO3 (Pnma): volume 12.08 Å³/atom (diffraction)."], "structure": {"cell": {"a": 3.203, "b": 10.173, "c": 7.458}, "sites": [["Sr", "4c", 0, 0.2497, 0.25], ["Ru", "4a", 0, 0, 0], ["O", "4c", 0, 0.9441, 0.25], ["O", "8f", 0, 0.3784, 0.5447]], "relaxed_in": "r²SCAN", "before_relaxation": {"source": "a calculated one from the Materials Project", "space_group": "Cmcm", "cell": {"a": 3.263, "b": 10.213, "c": 7.474}, "sites": [["Sr", "4c", 0, 0.2498, 0.25], ["Ru", "4a", 0, 0, 0], ["O", "4c", 0, 0.9459, 0.25], ["O", "8f", 0, 0.3777, 0.5453]]}}, "notes_on_the_results": {"notes": ["Through its 9 O, Sr shares faces with 2 Sr and 2 Ru, edges with 4 Sr and 4 Ru, and corners with 4 Sr and 4 Ru. Through its 6 O, Ru shares faces with 2 Sr, edges with 4 Sr and 2 Ru, and corners with 4 Sr and 2 Ru (Ru–O–Ru 146°).", "The crystal lies 33 meV per atom above another structure of this formula, one from the Materials Project in space group Pnma. That structure has a formation energy of −2.052 eV per atom and 12.1 Å³ per atom, and is listed with 20 atoms in its primitive cell. On its own mesh of k-points, that structure's gap is zero in r²SCAN (a full calculation may find another magnetic order, and a gap that differs by about 1 eV). The Materials Project or the COD lists a sample in that space group.", "Without a U, the gap in r²SCAN of a compound with moments on an open d shell can be several times too narrow."]}, "run_times": {"relaxation_and_ground_state": ["The learned potential PET-MAD, first guess at the structure, which DFT may not use (10 atoms): 10 s on 4 vCPUs (Intel Xeon).", "r²SCAN single point, 10 runs: from 7 s (10 atoms, 162 k-points, light settings) to 29 s (20 atoms, 80 k-points, spin-polarised, light settings) on 4 vCPUs (AMD EPYC), summing to 2.6 min.", "r²SCAN single point, 7 runs (spin-polarised): from 10 s (20 atoms, 96 k-points, light settings) to 18 s (40 atoms, 48 k-points, light settings) on 16 vCPUs (AMD EPYC), summing to 98 s.", "r²SCAN relaxation, 3 runs (spin-polarised): from 19 s (20 atoms, 80 k-points, 6 steps) to 24 s (10 atoms, 324 k-points, 9 steps) on 16 vCPUs (AMD EPYC), summing to 66 s.", "r²SCAN single point with band energies, 5 runs (20 atoms, 168 k-points, spin-polarised): from 14 s (bands at 10 k-points) to 32 s (bands at 169 k-points) on 16 vCPUs (AMD EPYC), summing to 1.9 min.", "Together these used 85 vCPU-minutes."]}}